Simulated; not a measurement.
{"formula": "MgCr2Se4", "space_group": "Fd-3m", "property": "Bader charges", "method": {"name": "r²SCAN, with Bader's analysis of the density", "program": "our DFT code", "known_error": "In our tests on over 100 crystals, our DFT code's and VASP's mean charges of an element differed by 0.01 e in the median, and by about 0.3 e at most, in perchlorates, where our DFT code's match a calculation with all the electrons."}, "notes": ["A Bader charge is not an oxidation state: in a salt it's usually smaller, and in an alloy it also counts how the atoms share the space.", "Our own script averages the atoms' charges, and gives any maximum of the density on a bond between two like atoms of a non-metal or metalloid to those atoms.", "The remaining notes are on the crystal's structure and ground state.", "r²SCAN can choose the wrong magnetic order, or give one to a crystal that really has none."], "caution": "The crystal's structure or ground state is in some doubt; see the notes after the results.", "structure": {"origin_choice": 2, "cell": {"a": 10.717}, "sites": [["Mg", "8a", 0.125, 0.125, 0.125], ["Cr", "16d", 0.5, 0.5, 0.5], ["Se", "32e", 0.2623, 0.2623, 0.2623]], "relaxed_in": "r²SCAN", "starting_structure": "a calculated one from the Materials Project"}, "values": {"mean_charges_e": {"Mg": 1.64, "Cr": 1.3, "Se": -1.06}, "mean_basin_volumes_Å3": {"Mg": 6.9, "Cr": 10.9, "Se": 31.3}}, "ground_state": {"method": "r²SCAN", "program": "our DFT code", "energy_above_hull_meV_per_atom": 0, "magnetic_order": "ferromagnetic"}, "notes_on_the_results": {"notes": ["The remaining notes are on the crystal's structure and ground state.", "Without a U, the gap in r²SCAN of a compound with moments on an open d shell can be several times too narrow."]}, "run_times": {"this_property": ["Our DFT code, r²SCAN single point with Bader charges (14 atoms, 128 k-points, spin-polarised): 40 s on 4 vCPUs (AMD EPYC)."]}}